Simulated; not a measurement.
{"formula": "Ce2Co15Ga2", "space_group": "R-3m", "property": "orbital make-up of the electronic states", "method": {"name": "r²SCAN, with Löwdin's projections of the states", "program": "our DFT code", "known_error": "In our tests on 61 crystals, our DFT code and VASP agreed within 0.05 eV on a centre and 1 point on a share nine times in ten, but another choice of orbitals often changes a share by 10 to 60% of itself, and typically moves a centre by 0.1 eV, or by 0.3 for an early metal's d and 0.7 for a metal's p."}, "notes": ["Our DFT code projects the states on free atoms' orbitals, made orthogonal by Löwdin's method, and our own script averages over energy, so counts and shares are approximate.", "A shell's centre is the mean energy of the middle 80% of its filled states, over all its element's atoms, and its marks are the means around their 10% and 90% points. Its count includes its share of the bonds, so a formally empty shell has one too.", "Energies are from the Fermi level, and states are counted down to −12 eV, or −17 for Ce 5d, Ga 4s and Ga 4p. A shell may have gaps between its marks, so its centre is a mean and needn't be a level. Weight in a distant band can pull a mark far out, and the centre too.", "Densities of states are of both spins, and are converged to about 5%, except beside narrow peaks and in dips. Those at the Fermi level are averaged over about 0.1 eV, so beside a steep edge they take in its tail.", "The rest of the states lies in shells that aren't named, such as most elements' outer s, or in no orbital, as between the atoms. Most metals' empty p shells aren't projected on, so their neighbours' counts and shares take in part of that weight.", "The d shell of Ce is wide enough to take in part of the neighbours' states, so its weight in the filled states and at the Fermi level can be too high.", "These states are calculated without spin–orbit coupling, which would split Ce 4f.", "The remaining notes are on the crystal's structure and ground state.", "r²SCAN leaves the 4f electron of trivalent Ce at the Fermi level, which can make an insulator a metal. A partly filled 4f shell has several states in r²SCAN, and a calculation can end in one that is up to 0.1 eV per atom above the lowest. r²SCAN puts the magnetic metals Cr, Fe and Co too low in energy beside many of their compounds, so one that has been made can seem unstable, most of all where that element is among its competing phases.", "r²SCAN can give a metal moments that are too large, or that the real one lacks, and can choose the wrong order."], "values": {"filled_shells": {"Ce 5d": {"electrons_per_atom": 2.8, "centre_eV": -2.82, "lower_mark_eV": -5.3, "upper_mark_eV": -0.7}, "Ce 4f": {"electrons_per_atom": 1.1, "centre_eV": -0.87, "lower_mark_eV": -2.8, "upper_mark_eV": -0.1}, "Co 3d": {"electrons_per_atom": 7.7, "centre_eV": -2.65, "lower_mark_eV": -4.6, "upper_mark_eV": -0.9}, "Ga 4s": {"electrons_per_atom": 1.3, "centre_eV": -7.44, "lower_mark_eV": -10.1, "upper_mark_eV": -1.7}, "Ga 4p": {"electrons_per_atom": 2.6, "centre_eV": -4.37, "lower_mark_eV": -7.3, "upper_mark_eV": -1.1}}, "states_at_the_fermi_level_per_eV_per_atom": 0.71, "mean_states_per_eV_per_atom_in_ranges_from_the_fermi_level": {"−1.5 to 0 eV": 0.98, "−0.3 to 0 eV": 0.75, "0 to 0.3 eV": 0.77, "0 to 1.5 eV": 1.85}, "shares_at_the_fermi_level_percent": {"Co 3d": 63, "Ce 4f": 19, "Ce 5d": 5, "Ga 4p": 4, "Ga 4s": 1, "the rest": 9}, "states_at_the_fermi_level_per_eV_per_atom_of_its_element": {"Ce 5d": 0.33, "Ce 4f": 1.28, "Co 3d": 0.56, "Ga 4s": 0.035, "Ga 4p": 0.25}}, "structure": {"cell": {"a": 8.357, "c": 12.283}, "sites": [["Ce", "6c", 0, 0, 0.3545], ["Co", "9d", 0.5, 0, 0.5], ["Co", "18f", 0.2847, 0, 0], ["Co", "18h", 0.1681, 0.8319, 0.1845], ["Ga", "6c", 0, 0, 0.1057]], "relaxed_in": "r²SCAN", "starting_structure": "a calculated one from the Materials Project"}, "ground_state": {"method": "r²SCAN", "program": "our DFT code", "energy_above_hull_meV_per_atom": 94, "magnetic_order": "ferrimagnetic"}, "notes_on_the_results": {"notes": ["Within 1.5 eV of the Fermi level the density of states, per eV and atom and averaged over about 0.1 eV, is highest (3.13) at +1.20 eV. It stays above half of that from +0.43 to +1.43 eV. Within 1.5 eV of the Fermi level it is lowest (0.69) at −0.05 eV."]}, "run_times": {"this_property": ["Our DFT code, r²SCAN single point with density of states (19 atoms, 6×6×6 k-mesh, 11×11×11 k-mesh for the density of states, spin-polarised): 1.7 min on 16 vCPUs (AMD EPYC)."]}}